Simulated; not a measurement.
{"formula": "Ga2MoO6", "space_group": "P4_2/mnm", "property": "orbital make-up of the electronic states", "method": {"name": "r²SCAN, with Löwdin's projections of the states", "program": "our DFT code", "known_error": "In our tests on 61 crystals, our DFT code and VASP agreed within 0.05 eV on a centre and 1 point on a share nine times in ten, but another choice of orbitals often changes a share by 10 to 60% of itself, and typically moves a centre by 0.1 eV, or by 0.3 for an early metal's d and 0.7 for a metal's p."}, "notes": ["Our DFT code projects the states on free atoms' orbitals, made orthogonal by Löwdin's method, and our own script averages over energy, so counts and shares are approximate.", "A shell's centre is the mean energy of the middle 80% of its filled states, over all its element's atoms, and its marks are the means around their 10% and 90% points. Its count includes its share of the bonds, so a formally empty shell has one too.", "What a shell has below the lowest energy that is counted, as in the 2s bands of N, O and F, is left out, so its count can be short.", "Energies are from the valence-band top, and states are counted down to −12 eV, or −17 for Ga 4s. A shell may have gaps between its marks, so its centre is a mean and needn't be a level. Weight in a distant band can pull a mark far out, and the centre too.", "The shares of the highest filled and the lowest empty state are means over any states that are degenerate with them. Those within 0.3 eV can differ, since a flatter band nearby can outweigh that state.", "The rest of the states lies in shells that aren't named, such as most elements' outer s, or in no orbital, as between the atoms. Most metals' empty p shells aren't projected on, so their neighbours' counts and shares take in part of that weight."], "values": {"filled_shells": {"Ga 4s": {"electrons_per_atom": 0.5, "centre_eV": -6.36, "lower_mark_eV": -7.4, "upper_mark_eV": -3.5}, "Ga 4p": {"electrons_per_atom": 0.7, "centre_eV": -4.32, "lower_mark_eV": -6.3, "upper_mark_eV": -2.1}, "Mo 4d": {"electrons_per_atom": 3.2, "centre_eV": -4.7, "lower_mark_eV": -6.8, "upper_mark_eV": -2.5}, "O 2p": {"electrons_per_atom": 4.8, "centre_eV": -2.87, "lower_mark_eV": -6.0, "upper_mark_eV": -0.9}}, "shares_within_0.3_eV_of_the_valence_band_top_percent": {"O 2p": 99, "the rest": 1}, "shares_within_0.3_eV_of_the_conduction_band_bottom_percent": {"Mo 4d": 71, "Ga 4s": 14, "O 2p": 13, "Ga 4p": 1, "the rest": 2}, "shares_of_the_highest_filled_state_percent": {"O 2p": 99}, "shares_of_the_lowest_empty_state_percent": {"Mo 4d": 73, "Ga 4s": 16, "O 2p": 8, "the rest": 2}}, "structure": {"cell": {"a": 4.58, "c": 8.853}, "sites": [["Ga", "4e", 0, 0, 0.3364], ["Mo", "2a", 0, 0, 0], ["O", "4f", 0.2986, 0.2986, 0], ["O", "8j", 0.3041, 0.3041, 0.3393]], "relaxed_in": "r²SCAN", "starting_structure": "a calculated one from the Alexandria database"}, "ground_state": {"method": "r²SCAN", "program": "our DFT code", "energy_above_hull_meV_per_atom": 72, "magnetic_order": "none"}, "notes_on_the_results": {"notes": ["The remaining notes are on the crystal's structure and ground state.", "At its size, the gap in r²SCAN is typically 20 to 40% too narrow, by our tests, and can be under half the real one."]}, "run_times": {"this_property": ["Our DFT code, r²SCAN single point with density of states (18 atoms, 108 k-points, 1,008-point k-mesh for the density of states): 15 s on 16 vCPUs (AMD EPYC)."]}}